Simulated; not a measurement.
{"series": "Reduction of M(III) with 1 × imidazole, at a net charge of +3, to M(II), with no proton", "what_changes": "the element M", "about": "These values are gathered from the members' own records, and the series may have further members that aren't given here. A pair of members is compared in the methods that have both. The methods disagree on it if two put it in opposite orders, each by more than any stated margin, and it's otherwise too close to tell if one is within that margin. Signs are counted likewise. A percentage is null where the mean size is within the margin. Agreement between methods doesn't show that they're right.", "quantities": [{"quantity": "standard potential against the hydrogen electrode, in V, with 12 outer waters", "methods_and_checks": ["Single points in def2-TZVPD and SMD water, with any CCSD(T) in a local approximation (DLPNO) and near its basis limit, on B3LYP-D4's structures and vibrations of the lowest forms that a learned potential proposed, at 25 °C. Any CCSD(T) has ωB97M-V's outer waters. All methods share their arrangements, which scatter by about 6 kJ/mol a solute, so small differences between members may be chance. Against 76 potentials that were measured, or follow from measured constants, ωB97M-V's values with 12 outer waters were 0.20 V off on average (34% of their mean size), with a mean error of +0.12. The other methods' average misses were: PBE0-D3(BJ) 0.19, r²SCAN-D4 0.31, CCSD(T) 0.08 (on 12). Between like-charged cases that differ only in the ion or the ligand, the 104 changes were off by 35% of their measured mean size, and 96% of the 83 of 0.2 V or more had the right sign. Within one oxidation state, the 46 changes were off by 14% of their measured mean size, and 100% of the 35 of 0.2 V or more had the right sign. The check of ωB97M-V, whose marks were 0.3 V, 50% and 85%, was passed."], "members": [{"member": "Fe", "note": "[Fe(C₃H₄N₂)(H₂O)₅]³⁺ + e⁻ ⇌ [Fe(C₃H₄N₂)(H₂O)₅]²⁺.", "ωB97M-V": 1.1, "PBE0-D3(BJ)": 0.92, "r²SCAN-D4": 0.45}, {"member": "Co", "note": "[Co(C₃H₄N₂)(H₂O)₅]³⁺ + e⁻ ⇌ [Co(C₃H₄N₂)(H₂O)₅]²⁺. Its record lists a doubt.", "ωB97M-V": 1.46, "PBE0-D3(BJ)": 1.71, "r²SCAN-D4": 0.74}, {"member": "Ru", "note": "[Ru(C₃H₄N₂)(H₂O)₅]³⁺ + e⁻ ⇌ [Ru(C₃H₄N₂)(H₂O)₅]²⁺.", "ωB97M-V": 0.41, "PBE0-D3(BJ)": 0.31, "r²SCAN-D4": -0.04}], "agreement": {"margin": 0.05, "all methods": {"on_each_member's_sign": {"agree": 2, "disagree": 0, "too_close_to_tell": 1}, "on_each_pair's_order": {"agree": 3, "disagree": 0}}, "PBE0-D3(BJ) against ωB97M-V": {"on_each_member's_sign": {"agree": 3, "disagree": 0}, "on_each_pair's_order": {"agree": 3, "disagree": 0}, "mean_difference": -0.01, "mean_absolute_difference_as_percent_of_the_mean_size": 17.8, "mean_absolute_difference_in_changes_between_members_as_percent_of_their_mean_size": 41.0}, "r²SCAN-D4 against ωB97M-V": {"on_each_member's_sign": {"agree": 2, "disagree": 0, "too_close_to_tell": 1}, "on_each_pair's_order": {"agree": 3, "disagree": 0}, "mean_difference": -0.607, "mean_absolute_difference_as_percent_of_the_mean_size": 61.3, "mean_absolute_difference_in_changes_between_members_as_percent_of_their_mean_size": 25.7}}}, {"quantity": "standard potential against the hydrogen electrode, in V, with no outer waters", "methods_and_checks": ["Single points in def2-TZVPD and SMD water, with any CCSD(T) in a local approximation (DLPNO) and near its basis limit, on B3LYP-D4's structures and vibrations of the lowest forms that a learned potential proposed, at 25 °C. Each species' form was chosen by ωB97M-V, allowing for outer waters, and so needn't be its lowest without them, or in another method. Against 76 potentials that were measured, or follow from measured constants, ωB97M-V's values with no outer waters were 0.47 V off on average (83% of their mean size), with a mean error of +0.43. The other methods' average misses were: PBE0-D3(BJ) 0.36, r²SCAN-D4 0.27, LC-ωPBE-D3(BJ) 0.44, CCSD(T) 0.29 (on 12). Between like-charged cases that differ only in the ion or the ligand, the 104 changes were off by 29% of their measured mean size, and 99% of the 83 of 0.2 V or more had the right sign. Within one oxidation state, the 46 changes were off by 18% of their measured mean size, and 100% of the 35 of 0.2 V or more had the right sign. The check of ωB97M-V, whose marks were 0.3 V, 50% and 85%, was missed."], "members": [{"member": "Fe", "note": "[Fe(C₃H₄N₂)(H₂O)₅]³⁺ + e⁻ ⇌ [Fe(C₃H₄N₂)(H₂O)₅]²⁺.", "ωB97M-V": 1.8, "PBE0-D3(BJ)": 1.49, "r²SCAN-D4": 1.01, "LC-ωPBE-D3(BJ)": 1.76}, {"member": "Co", "note": "[Co(C₃H₄N₂)(H₂O)₅]³⁺ + e⁻ ⇌ [Co(C₃H₄N₂)(H₂O)₅]²⁺. Its record lists a doubt.", "ωB97M-V": 2.5, "PBE0-D3(BJ)": 2.52, "r²SCAN-D4": 1.68, "LC-ωPBE-D3(BJ)": 2.31}, {"member": "Ru", "note": "[Ru(C₃H₄N₂)(H₂O)₅]³⁺ + e⁻ ⇌ [Ru(C₃H₄N₂)(H₂O)₅]²⁺.", "ωB97M-V": 0.97, "PBE0-D3(BJ)": 0.67, "r²SCAN-D4": 0.42, "LC-ωPBE-D3(BJ)": 0.67}], "agreement": {"margin": 0.05, "all methods": {"on_each_member's_sign": {"agree": 3, "disagree": 0}, "on_each_pair's_order": {"agree": 3, "disagree": 0}}, "PBE0-D3(BJ) against ωB97M-V": {"on_each_member's_sign": {"agree": 3, "disagree": 0}, "on_each_pair's_order": {"agree": 3, "disagree": 0}, "mean_difference": -0.197, "mean_absolute_difference_as_percent_of_the_mean_size": 12.0, "mean_absolute_difference_in_changes_between_members_as_percent_of_their_mean_size": 21.6}, "r²SCAN-D4 against ωB97M-V": {"on_each_member's_sign": {"agree": 3, "disagree": 0}, "on_each_pair's_order": {"agree": 3, "disagree": 0}, "mean_difference": -0.72, "mean_absolute_difference_as_percent_of_the_mean_size": 41.0, "mean_absolute_difference_in_changes_between_members_as_percent_of_their_mean_size": 17.6}, "LC-ωPBE-D3(BJ) against ωB97M-V": {"on_each_member's_sign": {"agree": 3, "disagree": 0}, "on_each_pair's_order": {"agree": 3, "disagree": 0}, "mean_difference": -0.177, "mean_absolute_difference_as_percent_of_the_mean_size": 10.1, "mean_absolute_difference_in_changes_between_members_as_percent_of_their_mean_size": 17.0}}}]}